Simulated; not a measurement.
{"formula": "Ba4Nb2WO12", "space_group": "R3m", "property": "elastic stiffness", "method": {"name": "r²SCAN, from the stresses under strains of about 1% with the atoms relaxed, at 0 K", "program": "dft", "known_error": "In our tests of r²SCAN on semiconductors and insulators without moments, the bulk modulus was typically 6% from the measured one (167 crystals), and the shear modulus 4%, mostly too high (57)."}, "notes": ["The constants are the independent ones, in Voigt's notation, with x along a and y in the plane of a and b.", "The first three moduli are a polycrystal's, as Hill's means of Reuss's and Voigt's bounds, and they give the sound speeds and the Debye temperature. The hydrostatic bulk modulus is a single crystal's, in the limit of zero pressure. The minimum conductivity is Cahill's estimate of what vibrations alone would carry in the same solid fully disordered, at high temperature, and isn't the crystal's.", "An elastically stable crystal can still have unstable vibrations.", "The values leave out spin–orbit coupling.", "The remaining notes are on the crystal's structure and ground state.", "In a wide-gap oxide of Ti, V, Nb, Ta, Mo or W, the gap in r²SCAN is typically 0 to 15% below the measured edge of absorption, by our tests."], "structure": {"cell": {"a": 5.785, "c": 28.143}, "sites": [["Ba", "3a", 0, 0, 0], ["Ba", "3a", 0, 0, 0.1532], ["Ba", "3a", 0, 0, 0.4232], ["Ba", "3a", 0, 0, 0.5792], ["Nb", "3a", 0, 0, 0.2898], ["Nb", "3a", 0, 0, 0.7127], ["W", "3a", 0, 0, 0.8678], ["O", "9b", 0.1631, 0.8369, 0.3277], ["O", "9b", 0.1637, 0.8363, 0.7428], ["O", "9b", 0.1645, 0.8355, 0.9141], ["O", "9b", 0.1753, 0.8247, 0.503]], "relaxed_in": "r²SCAN", "starting_structure": "a calculated one from the Materials Project"}, "values": {"bulk_modulus_GPa": 118, "shear_modulus_GPa": 61.8, "young_modulus_GPa": 158, "poisson_ratio": 0.28, "elastically_stable": true, "elastic_constants_GPa": {"C11": 232, "C12": 77.8, "C13": 66.3, "C33": 182, "C44": 50.3, "C14": 15.1}, "density_g_per_cm3": 6.78, "hydrostatic_bulk_modulus_GPa": 117, "bulk_modulus_bounds_GPa": [117, 119], "shear_modulus_bounds_GPa": [59.0, 64.6], "universal_anisotropy_index": 0.49, "bulk_over_shear_modulus": 1.9, "young_moduli_along_x_y_z_GPa": [187, 187, 154], "linear_compressibilities_along_x_y_z_per_TPa": [2.43, 2.43, 3.71], "longitudinal_sound_speed_km_per_s": 5.43, "transverse_sound_speed_km_per_s": 3.02, "mean_sound_speed_km_per_s": 3.36, "debye_temperature_K": 412, "minimum_lattice_thermal_conductivity_W_per_m_K": 1.1}, "ground_state": {"method": "r²SCAN", "program": "dft", "energy_above_hull_meV_per_atom": 0, "magnetic_order": "none"}, "run_times": {"this_property": ["r²SCAN relaxation in a fixed cell for the elastic constants, 5 runs (19 atoms, 64 k-points): from 11 s (4 steps) to 42 s (8 steps) on 16 vCPUs (AMD EPYC), summing to 2.7 min."]}}